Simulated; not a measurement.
{"formula": "Mg2PdIn", "space_group": "P4/mmm", "property": "phonon-limited electrical resistivity", "method": {"name": "Harmonic phonons and their coupling to the electrons by linear response in r²SCAN, without spin–orbit coupling, and then the Boltzmann equation, whose result our own script scales to the converged plasma energy", "program": "dft", "known_error": "In our tests it gave 0.35 to 1.6 times the measured resistivities of 37 compounds, and typically 0.85 times."}, "notes": ["The mesh of phonons stands for a supercell 12 Å wide. The electrons' smearing of 0.4 eV, with which the phonons were calculated, can hide a weak charge-density wave. For the sums over the Fermi surface, the phonons and their coupling were interpolated onto a much denser mesh.", "The resistivity that is given without an axis is the inverse of the conductivity's mean over directions, the mean free path is a mean too, and the plasma energy a root mean square.", "In our tests on 20 superconductors, λ in r²SCAN was typically 1.5 times the value inferred from experiment."], "caution": "Some of these results are doubtful; see the notes after them.", "values": {"resistivity_300K_microohm_cm": 6.2, "resistivity_by_axis_300K_microohm_cm": {"a": 5.8, "c": 7.2}, "resistivity_rise_300K_percent_per_K": 0.35, "resistivity_77K_microohm_cm": 1.2, "resistivity_of_8nm_wire_along_best_of_three_axes_300K_microohm_cm": 15, "current_weighted_mean_free_path_300K_nm": 21, "drude_lifetime_300K_fs": 16, "electronic_thermal_conductivity_by_wiedemann_franz_300K_W_per_m_K": 120, "plasma_energy_eV": 7.1, "plasma_energy_by_axis_eV": {"a": 7.1, "c": 7.1}, "root_mean_square_fermi_speed_1e6_m_per_s": 1.22, "states_of_both_spins_at_fermi_level_per_eV_per_atom": 0.25, "electron_phonon_coupling_lambda": 0.26, "transport_electron_phonon_coupling": 0.28, "phonon_energy_below_which_half_of_the_transport_coupling_lies_meV": 11, "phonon_energy_below_which_half_of_the_resistivity_at_77K_lies_meV": 9.7}, "structure": {"cell": {"a": 3.169, "c": 7.564}, "sites": [["Mg", "2g", 0, 0, 0.2069], ["Pd", "1c", 0.5, 0.5, 0], ["In", "1d", 0.5, 0.5, 0.5]], "relaxed_in": "r²SCAN", "starting_structure": "a calculated one from the Alexandria database"}, "ground_state": {"method": "r²SCAN", "program": "dft", "energy_above_hull_meV_per_atom": 0, "magnetic_order": "none"}, "notes_on_the_results": {"notes": ["In μΩ cm, the resistivity is 1207 times the transport coupling, λ_tr, over the square of the plasma energy in eV, times 0.97 for how fully 300 K excites the phonons, and times 0.95 for the rest: the current favours the states that scatter least, and the bands change within kT of the Fermi level. The rise with temperature and the value at 77 K are by Ziman's formula, which at 77 K lay 10 to 80% above the full Boltzmann equation in our tests.", "The wire is a square one along a, the best of three directions at right angles, whose walls scatter every electron diffusely. Wires in other directions may differ: in our two tests on cubic metals, they gave up to 7% more in NiAl, and about twice as much in ReO₃.", "The mean free path isn't scaled to the converged plasma energy, and its convergence with the mesh for the Fermi surface wasn't checked. With an eighth of the points on the mesh for the Fermi surface, the resistivity comes out within 1%, and the wire's differs by under 1%. The full mesh's density of states is within 3% of the converged one. The phonons' own mesh wasn't refined. At q = (0, 0, 0.5), q = (0.5, 0, 0.5) and q = (0.5, 0.5, 0.5) in the reciprocal axes of the cell that is given, where a distortion would double the primitive cell, the phonons are merely interpolated, so an instability there could be missed."]}, "run_times": {"this_property": ["r²SCAN single point (4 atoms, 147 k-points): 5 s on 4 vCPUs (Intel Xeon).", "r²SCAN relaxation (4 atoms, 486 k-points, 9 steps): 25 s on 4 vCPUs (Intel Xeon).", "r²SCAN relaxation (4 atoms, 2,700 k-points, 5 steps): 21 s on 16 vCPUs (Intel Xeon).", "r²SCAN DFPT electron–phonon coupling with its ground state, Boltzmann resistivity and Eliashberg equations (4 atoms, 432 k-points, 16-point q-mesh, 16,000-point fine k- and q-mesh): 15 min on 16 vCPUs (Intel Xeon).", "Together these used 4.0 vCPU-hours."]}}